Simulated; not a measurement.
{"formula": "Cs2SrCeSe4", "space_group": "P2/m", "property": "relaxed structure and formation energy", "method": {"name": "r²SCAN+rVV10", "program": "dft", "known_error": "On compounds with a large volume per atom in our tests, it missed measured formation enthalpies by 0.06 eV per atom and volumes by 1.7% on average. Its competing phases and elements may have used any of our builds. Put on one zero, their energies agreed within 0.13 meV per atom in nine of ten, but about one magnetic run in fifty ended in another state."}, "notes": ["A learned potential took the relaxation's first steps, and DFT finished it. No distortion of lower symmetry was looked for, except any that an order of spins or orbitals brings, so the crystal may be unstable against one.", "The hull is built from a list of measured and predicted phases of these elements, in the same method. Most of those were relaxed by a learned potential and then loosely by DFT, which in a few left the potential's cell as it was.", "A label such as Cs1 counts that element's sites, in the structure's order.", "The formation energy is relative to bcc Cs, fcc Sr (ferromagnetic in r²SCAN+rVV10, unlike the real metal; the moments lower that metal by about 8 meV per Sr atom), fcc Ce and trigonal Se.", "Our list of phases has no other structure of this formula, so none was compared.", "r²SCAN leaves the 4f electron of trivalent Ce at the Fermi level, which can make an insulator a metal. A partly filled 4f shell has several states in r²SCAN, and a calculation can end in one that is up to 0.1 eV per atom above the lowest."], "caution": "Some of these results are doubtful; see the notes after them.", "values": {"formation_energy_eV_per_atom": -1.891, "energy_above_hull_meV_per_atom": 21, "cohesive_energy_eV_per_atom": 4.22, "band_gap_eV": 0.86, "gap_is_direct": false, "least_direct_gap_eV": 0.88, "density_g_per_cm3": 4.82, "volume_Å3_per_atom": 34.84, "magnetic_order": "none", "dimensions_of_bonding": 3, "is_polar": false, "nearest_neighbours_Å": {"Ce–Se": 2.83, "Sr–Se": 3.09, "Cs–Se": 3.52}, "neighbours": {"Cs1": "6 Se (4 at 3.68 and 2 at 3.74 Å) [CsSe₆ octahedron, angles 74 to 106°]", "Cs2": "6 Se (2 at 3.52 and 4 at 3.54 Å)", "Sr": "6 Se (4 at 3.09 and 2 at 3.10 Å) [SrSe₆ octahedron, angles 81 to 99°]", "Ce": "6 Se (2 at 2.83 and 4 at 2.93 Å) [CeSe₆ octahedron, angles 82 to 98°]", "Se1": "1 Ce at 2.83 Å, 2 Sr at 3.09 Å and 3 Cs (2 at 3.54 and 1 at 3.74 Å)", "Se2": "2 Ce at 2.93 Å, 1 Sr at 3.10 Å and 3 Cs (1 at 3.52 and 2 at 3.68 Å)"}, "lowest_mixture_of_other_formulas": [{"formula": "Cs3SrCe2Se6", "space_group": "C2/m", "share_of_atoms": 0.75, "formation_energy_eV_per_atom": -1.955, "structure_is_from": "Alexandria"}, {"formula": "Cs2Se2", "space_group": "Pbam", "share_of_atoms": 0.125, "formation_energy_eV_per_atom": -1.179, "structure_is_by_analogy": true}, {"formula": "SrSe", "space_group": "Fm-3m", "share_of_atoms": 0.125, "formation_energy_eV_per_atom": -2.388, "structure_is_from": "the Materials Project"}], "energy_above_that_mixture_meV_per_atom": 21}, "structure": {"cell": {"a": 7.624, "b": 4.413, "c": 8.661, "beta": 106.98}, "sites": [["Cs", "1a", 0, 0, 0], ["Cs", "1e", 0.5, 0.5, 0], ["Sr", "1f", 0, 0.5, 0.5], ["Ce", "1g", 0.5, 0, 0.5], ["Se", "2m", 0.2562, 0, 0.6918], ["Se", "2n", 0.2894, 0.5, 0.3121]], "relaxed_in": "r²SCAN+rVV10", "before_relaxation": {"source": "a calculated one from the Alexandria database", "space_group": "P2/m", "cell": {"a": 7.747, "b": 4.484, "c": 8.723, "beta": 107.22}, "sites": [["Cs", "1a", 0, 0, 0], ["Cs", "1e", 0.5, 0.5, 0], ["Sr", "1f", 0, 0.5, 0.5], ["Ce", "1g", 0.5, 0, 0.5], ["Se", "2m", 0.2563, 0, 0.6898], ["Se", "2n", 0.2913, 0.5, 0.314]]}}, "notes_on_the_results": {"notes": ["Through its 6 Se, Sr shares edges with 2 Sr and 4 Ce. Through its 6 Se, Ce shares edges with 4 Sr and 2 Ce. That count leaves out Cs.", "No moments survive from a start with parallel spins.", "The band gap is indirect, from the zone-boundary point k = (0.5, 0, −0.5) to the zone-boundary point k = (0.5, 0.5, 0). The least direct gap lies at the zone-boundary point k = (0.5, 0, −0.5). Here k is in the reciprocal axes of the conventional cell.", "At its size, the gap in r²SCAN+rVV10 is typically 20 to 40% too narrow, by our tests, and can be under half the real one.", "Its Ce comes out tetravalent, with no moment, which is doubtful in a compound without N, O, F or Cl: in our tests Ce was trivalent in all 30 such compounds that had a gap and a measured structure, though most of their formulas ask for that. So the real crystal, if it exists, may have moments on Ce, and then a narrower gap or none, whatever the method's usual error."]}, "run_times": {"relaxation_and_ground_state": ["The learned potential PET-MAD, first guess at the structure, which DFT may not use (8 atoms): 13 s on 4 vCPUs (Intel Xeon).", "r²SCAN+rVV10 single point, 2 runs (8 atoms): 11 s (32 k-points, spin-polarised) and 15 s (140 k-points) on 4 vCPUs (AMD EPYC).", "r²SCAN+rVV10 single point (8 atoms, 192 k-points): 14 s on 16 vCPUs (Intel Xeon).", "r²SCAN+rVV10 relaxation (8 atoms, 72 k-points, 6 steps): 7 s on 16 vCPUs (AMD EPYC).", "r²SCAN+rVV10 single point with band energies, 2 runs (8 atoms, 80 k-points): 12 s (bands at 42 k-points) and 14 s (bands at 159 k-points) on 16 vCPUs (Intel Xeon).", "r²SCAN+rVV10 single point with band energies (8 atoms, 80 k-points, bands at 20 k-points): 13 s on 4 vCPUs (AMD EPYC).", "Together these used 16 vCPU-minutes."]}}